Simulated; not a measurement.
{"formula": "Ca2CuO3", "space_group": "Immm", "property": "surface energy and band edges", "of": {"face": "(1 1 0)", "termination": "half a plane of O, with Ca2CuO2 at 1.23 Å beneath it as cut"}, "method": {"name": "r²SCAN on a slab, with HSE06 for the band edges that are marked so", "program": "dft"}, "notes": ["The cut leaves half of one plane on each side, and a face that ends in a whole plane can have very different values.", "The cut breaks 19.8 Ca–O (2.44 to 2.49 Å) and 3.3 Cu–O (1.89 Å) bonds per nm², for the two new faces together.", "The slab is bare and stoichiometric. A learned potential (PET-OMat) chose its cut and starting positions, from which r²SCAN relaxed it, with its middle held.", "The remaining notes are on the crystal's structure and ground state.", "r²SCAN can choose the wrong magnetic order, or give one to a crystal that really has none."], "caution": "Some of these results are doubtful; see the notes after them.", "structure": {"cell": {"a": 3.248, "b": 3.774, "c": 12.141}, "sites": [["Ca", "4i", 0, 0, 0.3504], ["Cu", "2a", 0, 0, 0], ["O", "2d", 0.5, 0, 0.5], ["O", "4i", 0, 0, 0.1604]], "relaxed_in": "r²SCAN", "starting_structure": "a measured one from the Crystallography Open Database", "slab": {"atoms": 120, "thickness_A": 24.6, "surface_cell": {"a": 6.56, "b": 9.63, "gamma": 106.8}}}, "values": {"surface_energy_J_per_m2": null, "ionisation_energy_eV": null, "electron_affinity_eV": null}, "ground_state": {"method": "r²SCAN", "program": "dft", "energy_above_hull_meV_per_atom": 0, "magnetic_order": "antiferromagnetic"}, "notes_on_the_results": {"notes": ["The slab, or the cell that it's set against, may not have kept the crystal's state of spins and orbitals, since the slab has under a quarter of that cell's gap. So its figures are unreliable, and none is given as a value.", "The remaining notes are on the crystal's structure and ground state.", "Without a U, the gap in r²SCAN of a compound with moments on an open d shell can be several times too narrow."], "on_the_method": {"known_error": "None applies, since it gives no value."}}, "run_times": {"this_property": ["The learned potential PET-OMat, first guess at the structure, which DFT may not use (12 atoms): 10 s on 4 vCPUs (Intel Xeon).", "The learned potential PET-OMat, screening and relaxations of candidate slabs, 3 runs (at most 96 atoms): from 31 s (1 face) to 3.9 min (12 faces) on 16 vCPUs, summing to 5.1 min.", "r²SCAN relaxation in a fixed cell, 8 runs (spin-polarised, cell with vacuum): from 73 s (36 atoms, 16 k-points, 2 steps) to 52 min (120 atoms, 12 k-points, 4 steps) on 16 vCPUs, summing to 1.9 h.", "r²SCAN single point, 14 runs (spin-polarised): from 7 s (12 atoms, 252 k-points) to 52 min (120 atoms, 15 k-points, cell with vacuum) on 16 vCPUs, summing to 1.7 h.", "r²SCAN single point, 4 runs (spin-polarised): from 22 s (12 atoms, 100 k-points) to 41 s (24 atoms, 9 k-points, cell with vacuum) on 4 vCPUs, summing to 2.0 min.", "r²SCAN single point with band energies, 4 runs (spin-polarised, cell with vacuum): from 62 s (36 atoms, 25 k-points, bands at 38 k-points) to 51 min (120 atoms, 15 k-points, bands at 17 k-points) on 16 vCPUs (AMD EPYC), summing to 81 min.", "r²SCAN single point with band energies (12 atoms, 60 k-points, bands at 1 k-point, spin-polarised): 18 s on 4 vCPUs (Intel Xeon).", "HSE06 single point with band energies (12 atoms, 60 k-points, bands at 4 k-points, spin-polarised): 80 s on 16 vCPUs (AMD EPYC).", "HSE06 single point, 3 runs (spin-polarised, cell with vacuum): from 18 min (24 atoms, 9 k-points) to 64 min (36 atoms, 16 k-points) on 16 vCPUs (AMD EPYC), summing to 1.7 h.", "HSE06 single point (72 atoms, 6 k-points, spin-polarised, cell with vacuum): 1.8 h on 32 vCPUs (AMD EPYC).", "Together these used 164 vCPU-hours.", "These runs were for 4 cuts of its faces together."]}}